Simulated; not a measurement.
{"formula": "Fe2Ge", "space_group": "P-62m", "property": "magnetic ground state among collinear orders", "method": {"name": "r²SCAN", "program": "dft", "known_error": "On metals of V to Ni other than oxides and halides in our tests, it told rightly whether a magnet has a net moment or is an antiferromagnet in 82 of 96, made strong magnets' net moments 14% too large on average, and gave moments to 13 of 22 that have no magnetic order. Its competing phases and elements may have used one too. Put on one zero, their energies agreed within 0.13 meV per atom in nine of ten, but about one magnetic run in fifty ended in another state."}, "notes": ["The moments are spins alone, and a site's is that within a sphere whose radius is about 0.4 of its atom's shortest bond.", "A label such as Fe1 counts that element's sites, in the structure's order.", "Moments that are too large can reverse the polarisation's sign, as they do in iron.", "r²SCAN puts the magnetic metals Cr, Fe and Co too low in energy beside many of their compounds, so one that has been made can seem unstable, most of all where that element is among its competing phases.", "In our tests r²SCAN made most magnetic metals' net moments too large, a few by over half. A weak moment can be several times too large, and even a large one may not be real."], "caution": "Some of these results are doubtful; see the notes after them.", "values": {"magnetic_order": "ferromagnetic", "kind_of_order_is_decided_in_this_method": true, "net_moment_μB_per_formula_unit": 4.45, "magnetisation_T": 1.38, "site_moments_μB": {"Fe1": 2.65, "Fe2": 2.12, "Ge1": -0.09, "Ge2": -0.1}, "spin_polarisation_at_fermi_level_percent": -54, "list_of_orders": [{"order": "parallel spins", "energy_meV_per_magnetic_atom": 0}, {"order": "spins opposed in 1/3 of the Fe1–Fe2 pairs at 2.68 Å, 1/3 at 2.73 Å and none of the Fe1–Fe1 pairs at 3.50 Å", "energy_meV_per_magnetic_atom": 89}, {"order": "spins opposed in 2/3 of the Fe1–Fe2 pairs at 2.68 Å, none at 2.73 Å and 2/3 of the Fe1–Fe1 pairs at 3.50 Å", "energy_meV_per_magnetic_atom": 107}, {"order": "spins opposed in all of the Fe1–Fe2 pairs at 2.68 Å, 1/3 at 2.73 Å and 2/3 of the Fe1–Fe1 pairs at 3.50 Å", "energy_meV_per_magnetic_atom": 229}]}, "structure": {"cell": {"a": 6.528, "c": 3.047}, "sites": [["Fe", "3f", 0.3892, 0, 0], ["Fe", "3g", 0.7268, 0, 0.5], ["Ge", "1a", 0, 0, 0], ["Ge", "2d", "1/3", "2/3", 0.5]], "relaxed_in": "r²SCAN", "starting_structure": "a calculated one from the Open Quantum Materials Database"}, "ground_state": {"method": "r²SCAN", "program": "dft", "energy_above_hull_meV_per_atom": 107}, "notes_on_the_results": {"notes": ["By their coarse meshes of k-points, the list's energies can be several meV off.", "The polarisation is averaged over about 0.1 eV, and is negative since it favours the minority spin.", "Another structure of this formula, one built by analogy with a form of Ni₂Ge, in space group Pnma, lies 25 meV per atom below the crystal.", "This is the lowest state found from 15 collinear starts. The list's distances and energies, per Fe, are from rougher runs with fewer k-points, on the structure relaxed from parallel spins. With the two compared states relaxed and with the full k-points, the best other state lies 11.6 meV per Fe higher. The list leaves out further states, from +164 up."]}}